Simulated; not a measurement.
{"formula": "Be2Sn2AsP3", "space_group": "C2", "property": "large polarons", "method": {"name": "r²SCAN, by Fröhlich's model and Feynman's solution of it, from the band masses, the Born charges and the vibrations at Γ", "program": "dft", "known_error": "In our tests on six simple semiconductors and halides, the electrons' coupling lay within 20% of the value that follows from measurements in five (listed by Devreese, arXiv:cond-mat/0004497) and was half of it in CuCl (whose measured phonon we took from memory), and holes, edges of d or f bands and compounds of Pb, Bi or Po weren't tested."}, "notes": ["Spin–orbit coupling is left out. Where an edge is made of the levels of Sn or As, other than s levels, it can change that carrier's mass severalfold, and the other values change with the mass.", "Masses are in electron masses, at the polar phonons' energy from each band edge, and α is the Fröhlich coupling. The model leaves out short-range forces, which can trap a carrier whatever its α.", "Here k is in the reciprocal vectors of the cell that is given."], "caution": "Some of these results are doubtful; see the notes after them.", "structure": {"cell": {"a": 12.241, "b": 5.459, "c": 5.459, "beta": 116.31}, "sites": [["Be", "4c", 0.1285, 0, 0.3872], ["Sn", "4c", 0.1259, 0.5118, 0.872], ["As", "2a", 0, 0.2001, 0], ["P", "2b", 0, 0.8081, 0.5], ["P", "4c", 0.2499, 0.2562, 0.7005]], "relaxed_in": "r²SCAN", "starting_structure": "a calculated one from the Open Quantum Materials Database"}, "values": {"electron_frohlich_coupling": 0.2, "electron_polaron_binding_meV": 7.7, "electron_polaron_mass_m_e": 0.35, "hole_frohlich_coupling": 0.172, "hole_polaron_binding_meV": 6.7, "hole_polaron_mass_m_e": 0.31, "mean_longitudinal_polar_phonon_meV": 39}, "ground_state": {"method": "r²SCAN", "program": "dft", "energy_above_hull_meV_per_atom": 6, "magnetic_order": "none"}, "notes_on_the_results": {"notes": ["ε∞ is 10.22 and ε₀ is 12.1, and 1/ε∞ − 1/ε₀, as a mean over directions, is 0.0155. The longitudinal polar modes that screen most lie between 18 and 71 meV. One mean stands for them only roughly.", "Electrons, at a point near k = (0.63, 0, 0.01): the conductivity mass is 0.34, and α uses ⟨√m⟩² = 0.41. Summed over the polar modes, α is 0.20, and with a mean phonon of 38 meV the length √(ħ/2mω) is 15.6 Å. The polaron is bound by 7.7 meV, and its mass is 0.35. With the band's anisotropy, the coupling adds to the polaron's mass, to first order, as α = 0.24 would in a round band. By direction and band, the masses run from about 0.23 to 2.0 or more, so one mass stands for them only roughly.", "Holes, at Γ: the conductivity mass is 0.30, and α uses ⟨√m⟩² = 0.32. Summed over the polar modes, α is 0.17, and with a mean phonon of 39 meV the length √(ħ/2mω) is 17.4 Å. The polaron is bound by 6.7 meV, and its mass is 0.31. With the band's anisotropy, the coupling adds to the polaron's mass, to first order, as α = 0.21 would in a round band. By direction and band, the masses run from about 0.12 to 1.1 or more, so one mass stands for them only roughly.", "Each band within 0.12 eV of an edge is calculated out to 0.4 Å⁻¹ from it, and interpolated smoothly between the calculated directions. The conductivity mass is from the carriers' mean squared speed in those bands, by Boltzmann's weights. Their kT is set to two fifths of the phonons' energy, so that a parabolic band's current would be carried at that energy.", "For the coupling and the range of masses, a band is taken as a parabola in each direction, which understates α and the polaron's mass where it flattens further out. Where it doesn't reach the phonons' energy, the parabola is fitted where it comes nearest to that, and is rough. In the coupling, a split-off band counts by its Boltzmann factor at 300 K, or is left out if it's over 0.04 eV away and flat in some direction. A polaron's mass is the conductivity mass times the factor that Feynman's whole solution gives for the ellipsoid that best fits its band.", "With so narrow a calculated gap, ε∞ and a light band's mass can be far off, and the polarons' values with them.", "The remaining notes are on the crystal's structure and ground state.", "At its size, the gap in r²SCAN is typically 20 to 40% too narrow, by our tests, and can be under half the real one."]}, "run_times": {"this_property": ["r²SCAN DFPT Γ-point phonons, permittivity and Born charges with their ground state (8 atoms, 128 k-points, 432-point k-mesh for the density and further k-points of its own for the field's response): 77 s on 16 vCPUs (AMD EPYC).", "r²SCAN single point with band energies (8 atoms, 60 k-points, bands at 197 k-points): 11 s on 16 vCPUs (AMD EPYC).", "r²SCAN single point with band energies, 2 runs (8 atoms, 60 k-points): 7 s (bands at 1 k-point) and 12 s (bands at 105 k-points) on 4 vCPUs (AMD EPYC).", "Together these used 25 vCPU-minutes."]}}